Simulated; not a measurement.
{"formula": "Y2Zr2O5S2", "space_group": "I4/mmm", "property": "orbital make-up of the electronic states", "method": {"name": "r²SCAN, with Löwdin's projections of the states", "program": "our DFT code", "known_error": "In our tests on 61 crystals, our DFT code and VASP agreed within 0.05 eV on a centre and 1 point on a share nine times in ten, but another choice of orbitals often changes a share by 10 to 60% of itself, and typically moves a centre by 0.1 eV, or by 0.3 for an early metal's d and 0.7 for a metal's p."}, "notes": ["Our DFT code projects the states on free atoms' orbitals, made orthogonal by Löwdin's method, and our own script averages over energy, so counts and shares are approximate.", "A shell's centre is the mean energy of the middle 80% of its filled states, over all its element's atoms, and its marks are the means around their 10% and 90% points. Its count includes its share of the bonds, so a formally empty shell has one too.", "What a shell has below the lowest energy that is counted, as in the 2s bands of N, O and F, is left out, so its count can be short.", "Energies are from the valence-band top, and states are counted down to −12 eV. A shell may have gaps between its marks, so its centre is a mean and needn't be a level. Weight in a distant band can pull a mark far out, and the centre too.", "The shares of the highest filled and the lowest empty state are means over any states that are degenerate with them. Those within 0.3 eV can differ, since a flatter band nearby can outweigh that state.", "The rest of the states lies in shells that aren't named, such as most elements' outer s, or in no orbital, as between the atoms. Most metals' empty p shells aren't projected on, so their neighbours' counts and shares take in part of that weight.", "The d shell of Y is wide enough to take in part of the neighbours' states, so its weight in the filled states can be too high.", "The remaining notes are on the crystal's structure and ground state.", "The gap in r²SCAN is typically 20 to 30% too narrow, by our tests."], "values": {"filled_shells": {"Y 4d": {"electrons_per_atom": 1.5, "centre_eV": -3.4, "lower_mark_eV": -9.5, "upper_mark_eV": -0.9}, "Zr 4d": {"electrons_per_atom": 1.8, "centre_eV": -4.71, "lower_mark_eV": -5.4, "upper_mark_eV": -3.2}, "O 2p": {"electrons_per_atom": 4.9, "centre_eV": -3.85, "lower_mark_eV": -5.3, "upper_mark_eV": -2.3}, "S 3p": {"electrons_per_atom": 4.8, "centre_eV": -1.63, "lower_mark_eV": -3.7, "upper_mark_eV": -0.5}}, "shares_within_0.3_eV_of_the_valence_band_top_percent": {"S 3p": 87, "Y 4d": 5, "O 2p": 4, "the rest": 3}, "shares_within_0.3_eV_of_the_conduction_band_bottom_percent": {"Zr 4d": 79, "Y 4d": 17, "O 2p": 2, "the rest": 1}, "shares_of_the_highest_filled_state_percent": {"S 3p": 93, "O 2p": 3, "Y 4d": 2, "the rest": 2}, "shares_of_the_lowest_empty_state_percent": {"Zr 4d": 82, "Y 4d": 18, "the rest": 1}}, "structure": {"cell": {"a": 3.922, "c": 23.821}, "sites": [["Y", "4e", 0, 0, 0.3272], ["Zr", "4e", 0, 0, 0.0824], ["O", "2a", 0, 0, 0], ["O", "8g", 0, 0.5, 0.1083], ["S", "4e", 0, 0, 0.2077]], "relaxed_in": "r²SCAN", "starting_structure": "a calculated one from the Alexandria database"}, "ground_state": {"method": "r²SCAN", "program": "our DFT code", "energy_above_hull_meV_per_atom": 36, "magnetic_order": "none"}, "run_times": {"this_property": ["Our DFT code, r²SCAN single point with density of states (11 atoms, 7×7×7 k-mesh, 14×14×14 k-mesh for the density of states): 15 s on 16 vCPUs (AMD EPYC)."]}}